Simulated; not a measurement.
{"formula": "Cs2CrIF6", "space_group": "I4/mmm", "property": "band gap", "method": {"name": "HSE06, without phonons or spin–orbit coupling, but for the values that name the coupling", "program": "dft", "known_error": "In our tests on 44 magnetic insulators of 3d metals, HSE06 missed the measured gap, mostly an edge of absorption, by 0.7 eV on average, and was usually too wide."}, "notes": ["The least direct gap is taken within one spin.", "HSE06's band edges were sought on its k-mesh, at points where the ground state's bands lie at or near their edges, and where its own levels pointed to a narrower gap. So a place that symmetry doesn't fix is usually taken from those bands, and is only rough.", "Excitations within a partly filled d shell can absorb light far below this gap.", "That is with the moments along c, and is only an estimate, since a magnet's band edges may be other states in the two methods.", "Coordinates of k are in the reciprocal axes of the conventional cell.", "The remaining notes are on the crystal's structure and ground state.", "r²SCAN+U can choose the wrong magnetic order, or give one to a crystal that really has none."], "caution": "The crystal's structure or ground state is in some doubt; see the notes after the results.", "structure": {"cell": {"a": 7.197, "c": 8.18}, "sites": [["Cs", "4d", 0, 0.5, 0.25], ["Cr", "2a", 0, 0, 0], ["I", "2b", 0, 0, 0.5], ["F", "4e", 0, 0, 0.242], ["F", "8h", 0.1852, 0.1852, 0]], "relaxed_in": "r²SCAN+U (U = 1 eV on Cr)", "starting_structure": "a calculated one from the Alexandria database"}, "values": {"band_gap_eV": 3.01, "gap_type": "indirect", "valence_top_at": "near k = (0.25, 0.25, 0.75)", "conduction_bottom_at": "near k = (0, 0, 0.5)", "least_direct_gap_eV": 3.07, "least_direct_gap_at": "near k = (0, 0, 0.5)", "band_gap_with_spin_orbit_eV": 3.05, "sizes_of_the_largest_moments_within_atomic_spheres_μB": {"Cr": 2.4}}, "ground_state": {"method": "r²SCAN+U", "program": "dft", "energy_above_hull_meV_per_atom": 119, "band_gap_eV": 1.43, "band_gap_with_spin_orbit_eV": 1.47, "magnetic_order": "ferromagnetic", "kind_of_order_is_decided_in_this_method": false}, "notes_on_the_results": {"notes": ["Both edges belong to the majority spin.", "The gap with spin–orbit coupling is HSE06's, plus the 0.04 eV that the coupling adds to the gap in r²SCAN+U on this structure.", "The remaining notes are on the crystal's structure and ground state.", "The magnetic order is undecided, since the lowest states are too close to rank with confidence.", "The gap depends on the order: in r²SCAN+U and on the same k-points, another state, with opposed spins and no net moment, has a gap that is 0.18 eV wider."]}, "run_times": {"this_property": ["HSE06 single point (10 atoms, 32 k-points, spin-polarised): 25 s on 16 vCPUs (Intel Xeon)."]}}